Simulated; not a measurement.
{"film": "amorphous InGaZnO₄ of low density (5.24 g/cm³)", "defect": "an oxygen vacancy", "method": "Plane-wave PAW DFT in VASP 6.6.1, with the potentials In_d, Ga_d_GW, Zn, O and H, at 450 eV, in a periodic amorphous cell of about 72 metal atoms, made self-consistent at the one k-point (¼, ¼, ¼). Each run begins with a rough one in PBEsol, which in a charged cell gives a BRMIX warning, as it starts from neutral atoms. Every run is a single point at a structure that r²SCAN relaxed in our DFT code, in a cell that a learned potential had quenched. A defect's structure is a minimum from a search about one site. It needn't be the lowest there, nor its charge the stable one. The cell has one defect for about 100 O, and a uniform background cancels any charge. Its O are matched to the perfect film's by the least movement, which also names any vacant site, and a distance from the defect is from the nearest of that site and its H. r²SCAN and LAK are meta-GGAs, and HSE06 is a screened hybrid. A quadrupole coupling, as NMR sees it, is C_Q = eQV_zz/h, where V_zz is the largest principal value in size of the electric field gradient at the nucleus, with the atoms at rest and no spin. η is that tensor's asymmetry, from 0 to 1, and near 1 the sign of C_Q means little. Q is 2.85783 for ²H, −25.58 for ¹⁷O, 772 for ¹¹⁵In, 107 for ⁷¹Ga and 122 for ⁶⁷Zn, in mb (Pyykkö, Mol. Phys. 116, 1328, 2018), the last good to 8%. The cores are frozen, so their polarisation is left out. The atoms described are any H, any hydroxyl's O, the nearest metal to any H on metal and, where electrons are trapped, the nearby metal or pair of metals whose spheres gain most s electrons in r²SCAN. Beside an H, those must also match the metals that hold the electrons in our DFT code. If that leaves no O or no metal, the most changed one is added, which is that within 4 Å whose 1s level the defect moves most, up or down. In, Ga and Zn count as bonded to O within 2.65, 2.35 and 2.5 Å, and to H within 2.45, 2.2 and 2.25, and H to O within 1.3.", "film's_making": "The film is modelled by 8 cubic, periodic and stoichiometric cells of 168 atoms, with no surface and no hydrogen of their own. A learned potential cooled each from a melt, at 10 K/ps from 1,900 to 700 K, in a swollen box that it then released, which left it less dense, with wider voids. r²SCAN relaxed the cells to zero pressure, though a cube keeps a shear stress of about 1 GPa, and aged them: it put a vacancy (neutral, and +2) or a proton at each O, or a hydride beside each metal atom, relaxed, undid that and relaxed again, and kept any form that was over 0.04 eV lower with no O–O or metal–metal bond. A wider search can still find lower ones. A sputtered or ALD film isn't made so, and its structure may differ.", "known_errors": "Against PySCF's r²SCAN with all electrons in 11 small molecules, the gradients at In, Ga and Zn were on average 10 to 12% too small with the usual potentials, and 2 to 4% with semicore ones, which free the next s and p shells. With either they were about 4% too small at O, and 3% too large at H. In four cells of amorphous InGaZnO₄, semicore potentials raised In's by 10%, Ga's by 9% and Zn's by 4%. No value here is corrected for that. In five defects' cells with the usual potentials, a cutoff of 600 eV or four k-points moved an element's in r²SCAN by under 1% on average. No larger cell was tried, and no second code has repeated a film.", "lab_check": "Against seven measured couplings of Zn, Ga and O in crystalline oxides and hydroxides, r²SCAN's median miss was 20%, which misses our bar of 15%, LAK's 20% and HSE06's 18%. r²SCAN's were 20 to 26% too small at three Ga, 43% at the one Zn, and up to 17% too large at three O. With semicore potentials, which we tried afterwards, its median miss was 18%. We found none at In or H, or in a film.", "series": "Quadrupole couplings: oxygen vacancies in amorphous InGaZnO₄ of low density (5.24 g/cm³)", "cell": {"name": "cell 7, site 77", "atoms_with_no_defect": "In24 Ga24 Zn24 O96", "side_Å": 13.43, "film's_density_g/cm³": 5.24}, "charge": "0", "metals_about_the_vacant_site_in_the_perfect_film": "InGaZn", "atoms_within_4_Å_of_the_defect_or_described_below,_by_their_numbers_in_this_cell,_xyz_in_Å": "the vacant site: 0.00 0.00 0.00; In 6: -0.32 1.34 -0.29; Ga 36: 1.08 -0.92 -0.02; Zn 57: -1.17 -1.86 -1.38; O 103: 1.05 -1.98 1.49; O 119: 0.58 -2.50 -0.97; O 97: 2.80 -0.31 -0.58; O 118: -0.75 2.61 1.29; O 146: 0.86 2.12 -2.01; O 83: -1.40 -0.60 -2.74; O 126: -1.92 2.04 -1.48; Zn 63: -0.87 1.31 -3.00; Zn 55: 2.76 1.63 -1.38; O 157: -2.59 -2.36 -0.26; O 94: -0.68 0.03 3.47; O 132: 2.03 0.71 2.85; Zn 50: 3.25 0.79 1.38; O 72: 2.73 2.42 0.46; In 18: 1.19 -1.10 3.35; Zn 60: -0.52 1.92 3.17; O 147: -3.56 0.63 1.09; Zn 71: 0.49 -3.70 0.75", "nuclei": [{"nucleus": "¹⁷O of atom 119", "is": "the most changed O within 4 Å", "neighbours_(and_how_many_O_each_metal_has)": "Zn at 1.91 Å (3 O), Ga at 1.91 Å (3 O), Zn at 1.92 Å (4 O), Zn at 2.11 Å (4 O)", "from_the_defect_Å": 2.74, "in_the_perfect_film": "Zn at 1.90 Å (4 O), Ga at 1.92 Å (4 O), Zn at 2.02 Å (4 O), Zn at 2.04 Å (4 O)", "moved_from_there_Å": 0.11, "in_the_perfect_film_in_r²SCAN": {"C_Q_MHz": -1.33, "η": 0.11}, "C_Q_MHz": {"r²SCAN": -2.01, "LAK": -1.87, "HSE06": -2.11}, "η": {"r²SCAN": 0.72, "LAK": 0.74, "HSE06": 0.71}}, {"nucleus": "¹¹⁵In of atom 6", "is": "a metal with a share of the trapped electrons", "neighbours": "O at 2.07, 2.12 and 2.23 Å; nearest metal Ga at 2.67 Å", "from_the_defect_Å": 1.41, "in_the_perfect_film": "O at 2.02, 2.05, 2.09 and 2.09 Å; nearest metal Zn at 2.84 Å", "moved_from_there_Å": 0.66, "s_electrons_gained_in_r²SCAN": 0.12, "in_the_perfect_film_in_r²SCAN": {"C_Q_MHz": 278, "η": 0.84}, "C_Q_MHz": {"r²SCAN": 387, "LAK": 387, "HSE06": 407}, "η": {"r²SCAN": 0.84, "LAK": 0.88, "HSE06": 0.86}}, {"nucleus": "⁷¹Ga of atom 36", "is": "a metal with a share of the trapped electrons", "neighbours": "O at 1.84, 1.91 and 1.91 Å; nearest metal In at 2.67 Å", "from_the_defect_Å": 1.42, "in_the_perfect_film": "O at 1.83, 1.83, 1.84 and 1.92 Å; nearest metal Zn at 2.71 Å", "moved_from_there_Å": 0.42, "s_electrons_gained_in_r²SCAN": 0.07, "in_the_perfect_film_in_r²SCAN": {"C_Q_MHz": 20.2, "η": 0.62}, "C_Q_MHz": {"r²SCAN": -17.0, "LAK": -17.5, "HSE06": -17.9}, "η": {"r²SCAN": 0.66, "LAK": 0.69, "HSE06": 0.63}}], "other_atoms_within_4_Å": {"columns": "the atom (and its neighbours), its distance from the defect in Å, C_Q in MHz in the perfect film in r²SCAN, the same here in r²SCAN, LAK and HSE06, and η here in r²SCAN", "rows": ["Zn 57 (3 O, was 4 O) 2.60 21.1 54.5 55.3 55.0 0.13", "O 103 (InGaZn) 2.69 5.83 5.38 4.95 5.61 0.13", "O 97 (Ga2Zn2, was Ga2Zn) 2.88 5.33 3.65 3.42 3.80 0.86", "O 118 (In3Zn) 3.00 3.28 2.90 2.68 3.12 0.77", "O 146 (In2Zn2) 3.04 -2.28 3.80 3.46 3.94 0.82", "O 83 (GaZn2) 3.13 4.37 4.75 4.35 4.97 0.52", "O 126 (In2Zn) 3.17 5.17 5.44 5.02 5.65 0.90", "Zn 63 (4 O) 3.39 29.4 -23.2 -23.4 -24.1 0.90", "Zn 55 (4 O) 3.49 -22.2 -22.2 -22.5 -23.3 0.50", "O 157 (In2Zn) 3.51 4.43 4.50 4.15 4.72 0.26", "O 94 (InGaZn) 3.53 5.33 4.96 4.58 5.14 0.17", "O 132 (In2Zn) 3.57 3.98 4.02 3.70 4.29 0.59", "Zn 50 (4 O) 3.62 30.2 37.9 38.6 38.6 0.46", "O 72 (In2Zn2) 3.68 2.12 1.94 1.86 2.01 0.44", "In 18 (5 O) 3.72 -198 198 196 211 0.86", "Zn 60 (4 O) 3.74 -19.1 -16.9 -17.2 -17.8 0.66", "O 147 (In2Ga) 3.77 5.73 5.45 4.96 5.74 0.68", "Zn 71 (4 O) 3.81 -19.3 -24.6 -24.9 -25.8 0.76"]}, "run_times": ["r²SCAN ground state, with core levels and field gradients, in VASP, 2 runs (167 to 168 atoms): 501 to 525 s each on 16 vCPUs (AMD EPYC).", "LAK ground state, with core levels and field gradients, in VASP (167 atoms): 801 s on 16 vCPUs (AMD EPYC).", "HSE06 ground state, with core levels and field gradients, in VASP (167 atoms): 2,324 s on 16 vCPUs (AMD EPYC)."]}